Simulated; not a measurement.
{"property": "adsorption energy", "adsorbate": "SiMe3(NHSiMe3)", "adsorbate_name": "hexamethyldisilazane", "adsorbate_formula": "C6H19NSi2", "surface": "bare bixbyite Y₂O₃(111)", "series": ["Adsorption of trimethylsilyl compounds, Me3SiX, on bare bixbyite Y₂O₃(111), changing the group X", "Adsorption of SiMe3(NHSiMe3) on bare oxides, changing the oxide", "Adsorption of SiMe3(NHSiMe3) on bixbyite Y₂O₃(111), changing how the surface is ended"], "definition": "The energy of the slab with one adsorbate, less those of the relaxed clean slab and the free adsorbate, so that a negative one means binding. It has no zero-point, thermal or spin–orbit term.", "method": "Plane-wave PAW DFT, with a dipole correction and Gaussian smearing of 0.01 eV, extrapolated to none. r²SCAN+rVV10 relaxed the slabs at a cutoff of 570 eV with the Γ point. rev-vdW-DF2, RPBE-D3, HSE06-D3 and ωB97M-V are self-consistent single points on those structures, at 510 eV (570 for ωB97M-V). D3 is the dftd3 library's, with zero damping for RPBE and Becke–Johnson damping for HSE06. The free adsorbate is in a box, at Γ, relaxed from a conformer that the learned potential OrbMol chose. The DFT code's cutoffs are the middle of a smooth edge, and its single points have its search for lower electronic states. The slab's runs have no spin, and that with the adsorbate was tested for a magnetic state.", "slab": "The slab was cut from the bulk crystal, with 3 trilayers, of which the lowest is held. Its back is bare and relaxed. Its cell has 72 O and 48 Y, and one adsorbate on one side, which is 0.52 per nm².", "search": "The learned potential PET-MAD with D3 and another learned potential proposed poses from 240 starts and 48 further moves. DFT took a few steps in 10 trials, and went on to relax 5. The search was for the whole molecule, and didn't look for its reactions, whose products may lie much lower. Starts were put in contact, so a barrier may lie between the gas and a structure here.", "known_errors": "Against 25 measured energies of small molecules on bare MgO, TiO₂ and ZnO, r²SCAN+rVV10 passed our check. It missed them by 0.12 eV on average (20% of their mean), always binding too strongly, and changes between like cases by 0.08 eV (23%). The other methods' errors in the energies were 9% in rev-vdW-DF2, 17% in RPBE-D3, 24% in HSE06-D3 and 19% in ωB97M-V. None of those adsorbates had Si, so this case counts as unchecked. In 76 adsorptions of molecules on silicon and, less often, its oxide and nitride, mostly weak ones, the mean differences from our values corrected to CCSD(T) were 8% (0.05 eV) for r²SCAN+rVV10, 10% for rev-vdW-DF2, 12% for ωB97M-V, 15% for RPBE-D3 and 17% for HSE06-D3. In 70 random cases, two searches that were at least as thorough as this one differed by over 0.05 eV in five (by up to 1.2 eV, or about 50%), and in a sixth only one of them found a minimum with the molecule whole. So a lower structure is missed in a few per cent or more. In 25 cases, 1.3 to 2 times the area moved the energy by 0.02 eV on average (1%), and 0.19 at most. In 27 cases on nine crystalline faces, a slab half as thick again moved it by 0.01 eV on average (1%) and 0.08 at most, but on rutile TiO₂(110) the thickness moved it by up to 0.3 eV (12%).", "adsorption_energy_eV": {"r²SCAN+rVV10": -1.58, "rev-vdW-DF2": -1.32, "RPBE-D3": -1.41, "HSE06-D3": -1.88, "ωB97M-V": -1.65}, "agreement": "The 5 functionals agree on the sign. They span 0.56 eV, or 35% of r²SCAN+rVV10's value.", "log10_of_the_desorption_rate_per_s": {"about": "Only an estimate, which takes the binding energy for the barrier. Its prefactor of 1e16 per second is assumed, and could be off by two or three powers of ten. Each 0.1 eV of error in the energy is about another, and r²SCAN+rVV10 mostly binds too strongly, so the true rate is probably higher, and may lie outside the range. A reaction may come first.", "150 °C": {"r²SCAN+rVV10": -3, "range_over_the_functionals": [-6, 0]}, "300 °C": {"r²SCAN+rVV10": 2, "range_over_the_functionals": [-1, 4]}}, "in_r²SCAN+rVV10": {"geometry": {"about": "A bond here is a distance within 0.4 Å of the sum of two covalent radii, or 0.3 Å with H.", "binding": "Its N is bonded to 1 Y of the surface; 1 of its C is bonded to 1 Y of the surface. It donates 1 hydrogen bond.", "bonds_to_the_surface": {"adsorbate N (which had bonds to 1 H and 2 Si) to surface Y (which had bonds to 5 O)": {"ang": [2.88], "bond_index_ICOBI": [0.15]}, "adsorbate C (which had bonds to 3 H and 1 Si) to surface Y (which had bonds to 5 O)": {"ang": [2.98], "bond_index_ICOBI": [0.07]}}, "hydrogen_bonds_ang": [{"adsorbate N–H···O": 1.9}], "height_of_its_lowest_C_over_the_outermost_O_ang": 1.39, "its_most_changed_bonds_free_and_adsorbed_ang": {"N–H": [[1.01, 1.039]], "Si–N": [[1.732, 1.75], [1.732, 1.747]], "Si–C": [[1.869, 1.885], [1.872, 1.865], [1.871, 1.877], [1.869, 1.874]]}, "angles_free_and_adsorbed_deg": {"at its bonded N": [[114.5, 114.5, 131.0], [111.5, 114.9, 122.2]]}, "largest_move_in_the_slab_but_for_H_ang": {"O": 0.07}, "shortest_distance_to_its_periodic_images_ang": 7.77}, "parts_of_the_energy_eV": {"straining_the_slab": 0.07, "straining_the_adsorbate": 0.18, "joining_the_two_in_those_shapes": -1.83}, "rVV10's_term_within_the_whole_eV": -0.66, "bader_charges_e": {"net_on_the_adsorbate's_atoms": -0.07, "at_its_closest_bonds_before_and_after": {"adsorbate N (which had bonds to 1 H and 2 Si)": [-1.99, -2.07], "adsorbate C (which had bonds to 3 H and 1 Si)": [-0.73, -0.79], "surface Y (which had bonds to 5 O)": [2.17, 2.19]}}, "dipole_of_the_free_adsorbate_debye": 0.47, "shift_of_the_vacuum_level_on_adsorption_eV": -0.47, "other_relaxed_structures": [{"binding": "Its N is bonded to 1 Y of the surface; 1 of its Si is bonded to 1 O of the surface; 1 of its C is bonded to 1 Y of the surface; 1 of its H is bonded to 1 Y of the surface.", "closest_bonds": ["adsorbate N (which had bonds to 1 H and 2 Si) to surface Y (which had bonds to 5 O), 2.47 Å", "adsorbate Si (which had bonds to 3 C and 1 N) to surface O (which had bonds to 3 Y), 1.70 Å"], "energy_from_the_same_zero_eV": -1.39}, {"binding": "Its H is near enough to the surface's Y for a long or partial bond. It donates 1 hydrogen bond.", "closest_bonds": ["adsorbate H (which had bonds to 1 C) to surface Y (which had bonds to 5 O), 2.57 Å"], "energy_from_the_same_zero_eV": -1.35}], "structure": {"about": "In Å, from the slab's nearest atom, with z along the outward normal.", "cell_ang": [[14.966, 0.0, 0.0], [-7.483, 12.961, 0.0], [0.0, 0.0, 32.0]], "adsorbate": ["Si 2.73 0.82 2.89", "C 2.29 -0.08 4.46", "H 1.56 -0.87 4.26", "H 3.18 -0.56 4.89", "H 1.87 0.57 5.23", "C 3.58 -0.43 1.79", "H 2.90 -1.28 1.63", "H 4.50 -0.79 2.25", "H 3.83 0.02 0.81", "C 3.90 2.24 3.22", "H 3.47 3.02 3.84", "H 4.25 2.70 2.29", "H 4.79 1.87 3.75", "C -1.36 2.72 1.99", "Si 0.41 2.80 2.63", "C 0.28 2.84 4.50", "C 1.21 4.40 2.08", "N 1.34 1.45 2.03", "H -1.77 1.70 2.03", "H -1.44 3.12 0.98", "H -2.01 3.33 2.63", "H -0.24 1.96 4.88", "H 1.25 2.89 4.99", "H -0.29 3.72 4.80", "H 0.51 5.24 1.95", "H 1.78 4.27 1.15", "H 1.94 4.74 2.82", "H 0.73 0.73 1.60"], "nearest_atoms_of_the_slab": ["O 0.00 0.00 0.00", "O 2.06 -3.09 0.40", "O 0.08 2.68 -1.01", "Y -1.72 1.18 -0.66", "Y 3.92 -2.30 -0.50", "O 2.38 5.58 -1.00", "Y 0.20 4.91 -0.86", "Y 1.74 1.16 -0.80", "O 0.08 6.96 -0.06", "O 5.46 -0.79 -1.27", "O 3.73 2.15 -0.99", "O 2.38 -0.90 -1.40", "Y 5.91 1.36 -0.65", "O -3.33 2.65 -1.26", "O 6.06 3.44 -0.05", "O -3.52 0.03 -0.05", "Y 4.24 4.36 -0.87", "Y -3.89 4.75 -0.50", "O -1.91 5.35 -1.40", "Y 0.43 -2.07 -0.66", "O 5.87 -3.22 0.08"]}}, "orbital_levels_from_the_vacuum_eV": {"about": "A thin slab's edges differ from a thick crystal's, and may be those of either face. An empty level within 1.2 eV of the vacuum is left out.", "r²SCAN+rVV10": {"clean_slab_over_the_whole_zone": {"highest_filled": -5.7, "lowest_empty": -2.19}, "free_adsorbate": {"highest_filled": -5.75}, "with_the_adsorbate_on_the_mesh": {"highest_filled": -5.24, "lowest_empty": -1.68, "shares_of_those_on_the_adsorbate": [0.0, 0.04]}}, "HSE06": {"clean_slab_over_the_whole_zone": {"highest_filled": -6.37, "lowest_empty": -1.99}, "free_adsorbate": {"highest_filled": -6.41}, "with_the_adsorbate_on_the_mesh": {"highest_filled": -5.92, "lowest_empty": -1.48, "shares_of_those_on_the_adsorbate": [0.0, 0.03]}}}, "runs_below": "They are those on the slab with its adsorbate, and any that ran out of memory. The references' had like inputs, and are left out with their warnings. The first steps were stopped after six on purpose, which the DFT code can call a failure.", "run_times": ["run in the DFT code that needed more memory, 2 runs: 43 to 696 s each on 8 vCPUs (AMD EPYC, Intel Xeon).", "relaxations with a learned potential, and not DFT (148 atoms): 68 s on one shared H100.", "search for poses with the learned potential PET-MAD-S 1.6.0 and D3 (148 atoms): 2,210 s on 16 vCPUs (AMD EPYC).", "r²SCAN+rVV10 first steps from several poses in the DFT code, 3 runs (148 atoms): 555 to 1,176 s each on 8 vCPUs (AMD EPYC, Intel Xeon).", "r²SCAN+rVV10 relaxation, 5 runs (148 atoms): 285 to 990 s each on 8 vCPUs (AMD EPYC, Intel Xeon).", "r²SCAN+rVV10 single point, 3 runs (148 atoms): 264 to 312 s each on 16 vCPUs (AMD EPYC, Intel Xeon).", "rev-vdW-DF2 and RPBE single points (148 atoms): 172 s on 8 vCPUs (Intel Xeon).", "HSE06 single point (148 atoms): 1,044 s on 8 vCPUs (AMD EPYC).", "ωB97M-V single point (148 atoms): 1,554 s on 16 vCPUs (AMD EPYC)."]}